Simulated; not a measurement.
{"formula": "Sn3F8", "space_group": "P2_1/c", "property": "doping limits", "method": {"name": "r²SCAN+rVV10 supercells of the charged native defects, at one k-point, corrected for their size, and set against HSE06's band edges", "program": "VASP 6.6.1, with our DFT code for the band edges and the permittivity, and pydefect 0.10.1 for the correction", "known_error": "Where two crystals' limits differed by 0.75 eV or more, the one with the lower value had reached the higher measured carrier density in 26 of 26 p-type pairs, mostly against three oxides, and 36 of 47 n-type ones, and in wide gaps the limits can be too hopeful by 0.7 eV or more."}, "notes": ["A limit is the Fermi level at which the first of these native defects costs nothing, and says nothing of whether a dopant dissolves or is shallow. The growth may be as rich in F as the element is at 0 K, and isn't limited by the hot gas.", "The remaining notes are on the crystal's structure and ground state.", "The gap of a halide in r²SCAN+rVV10 is typically 25 to 35% too narrow, by our tests."], "values": {"host_band_gap_eV": 4.5, "p_type_limit_above_valence_band_eV": null, "n_type_limit_below_conduction_band_eV": null, "growth_for_these_limits": "the best for each doping"}, "structure": {"cell": {"a": 5.044, "b": 5.278, "c": 13.371, "beta": 112.07}, "sites": [["Sn", "2a", 0, 0, 0], ["Sn", "4e", 0.3165, 0.0501, 0.3326], ["F", "4e", 0.086, 0.1115, 0.753], ["F", "4e", 0.1114, 0.1813, 0.4458], ["F", "4e", 0.2696, 0.6917, 0.4551], ["F", "4e", 0.3052, 0.0408, 0.1441]], "relaxed_in": "r²SCAN+rVV10", "starting_structure": "a calculated one from the Materials Project"}, "ground_state": {"method": "r²SCAN+rVV10", "program": "our DFT code", "energy_above_hull_meV_per_atom": 0, "magnetic_order": "none"}, "notes_on_the_results": {"notes": ["The limits are from vacancies of Sn and F; the vacancy of a whole SnF₆ group; interstitial Sn and F; the antisites Sn on F and F on Sn. Of the sites of F, only three were calculated. Net charges are in brackets, with any spin. The elements' usual charges are no guide here, so each is taken with its electrons paired at growing charges of both signs, up to one that is too great for it, and beyond 4 only as far as its ions' full charges lead. Unpaired electrons are tried where one of those states has a level for them. A listed state needn't be the defect's stable one anywhere in the gap, and at a high charge may include carriers that the host traps beside it. A defect that rebuilds its bonds in a way that wasn't calculated may cost less, which would make a limit too hopeful. No group was calculated as an interstitial. The supercell has 88 atoms, and its images lie 10.6 Å apart. There, at one mean-value k-point, away from Γ, VASP relaxed 152 defect structures with PBEsol, and then, with r²SCAN+rVV10, each defect's best at each charge that it held. A relaxation stops, often at its first step in the second functional, once it is predicted to gain under 4 meV more in the first or 8 meV in the second, and that gain is counted. One that runs out of steps may have up to 50 meV left. The size correction (after Kumagai and Oba) uses a static permittivity of 7 to 25 by axis.", "Aligned by the mean electrostatic potential, HSE06's valence-band top lies 0.39 eV below r²SCAN+rVV10's, and its conduction-band bottom 0.37 eV above r²SCAN+rVV10's, whose gap is 3.75 eV with the supercell's settings. These values leave out spin–orbit coupling, which hardly changes the ground state's gap. HSE06 can make a gap this wide too narrow, and both limits too hopeful. In our tests the limits were up to 0.7 eV too hopeful in main-group oxides and nitrides, and the gaps fell shortest in salts, while those of titanates and a tantalate were about right. The chemical potentials are bounded by the crystal's competing phases, calculated in our DFT code with r²SCAN+rVV10 at 0 K. Any lower form of its own formula is ignored.", "p-type limit: not settled, since the whole cell rearranged around one form of interstitial F (3+), which might pin first. The structures that did settle put it at 0.84 eV or more, counted from the valence-band top into the gap. With the Fermi level at that value, the SnF₆ vacancy (2+) costs nothing. This is with chemical potentials, counted from the elements at 0 K, of −1.70 eV for Sn and −2.96 eV for F, in equilibrium with solid SnF₃ (structure by analogy). The limit depends on how stable solid SnF₃ really is, for which only a predicted structure was used.", "In that growth, with the Fermi level at the valence-band top, the formation energies, in the order in which the donors would pin it, are −1.68 eV for the SnF₆ vacancy (2+), −0.76 eV for interstitial F (+), −2.84 eV for interstitial Sn (4+), −2.04 eV for interstitial F (3+), −1.98 eV for the F vacancy (3+), −1.91 eV for interstitial Sn (3+, spin 1/2), −1.83 eV for Sn on F (3+), −1.14 eV for interstitial Sn (2+), −1.01 eV for interstitial F (2+, spin 1/2), −0.92 eV for the F vacancy (2+, spin 1/2), −0.38 eV for the F vacancy (+), −1.89 eV for Sn on F (5+), −1.26 eV for Sn on F (4+, spin 1/2), 0.22 eV for Sn on F (2+, spin 1/2) and 1.41 eV for Sn on F (+). Where a defect costs more at a greater charge, by these energies it never takes that charge with the Fermi level in the gap. For the Sn vacancy (2+), the Sn vacancy (4+), F on Sn (+) and F on Sn (3+) there is only a rough estimate from PBEsol, by which each would pin the Fermi level later. Around the SnF₆ vacancy (2+), its 8 nearest F (at first 3.54 to 3.84 Å away) move by up to 0.1 Å outwards and 0.2 Å inwards, and its 6 nearest Sn (at first 3.99 to 4.13 Å away) move by up to 0.2 Å outwards, counted from where the group's middle was.", "n-type limit: not settled, since the whole cell rearranged around the SnF₆ vacancy (2−) and the SnF₆ vacancy (4−), which might pin first. The structures that did settle put it at 1.32 eV or more, counted from the conduction-band bottom into the gap. With the Fermi level at that value, the Sn vacancy (2−), the F vacancy (3−) and interstitial F (−) cost nothing. This is with chemical potentials, counted from the elements at 0 K, of −1.06 eV for Sn and −3.20 eV for F.", "In that growth, with the Fermi level at the conduction-band bottom, the formation energies, in the order in which the acceptors would pin it, are −2.63 eV for the Sn vacancy (2−), −3.95 eV for the F vacancy (3−), −1.31 eV for interstitial F (−), −3.89 eV for F on Sn (3−), −3.87 eV for interstitial F (3−), −4.87 eV for the Sn vacancy (4−), −6.06 eV for F on Sn (5−), −1.19 eV for the F vacancy (−), −2.75 eV for interstitial Sn (4−), −0.99 eV for F on Sn (2−, spin 1/2), −1.04 eV for interstitial Sn (3−, spin 1/2), −0.41 eV for interstitial Sn (2−), −0.18 eV for Sn on F (3−), 0.70 eV for Sn on F (2−, spin 1/2), 0.66 eV for the Sn vacancy (−, spin 1/2), 0.74 eV for F on Sn (−), 1.57 eV for Sn on F (−) and 1.87 eV for interstitial Sn (−, spin 1/2). For a lower form of interstitial Sn (4−) and a lower form of Sn on F (3−) there is only a rough estimate from PBEsol, by which each would pin the Fermi level later. Around the Sn vacancy (2−), its 4 nearest F (at first 2.10 to 2.50 Å away) move by 0.1 to 0.5 Å outwards.", "The SnF₆ vacancy (4+) and the SnF₆ vacancy (3+) are left out, since each doesn't hold that charge here, and takes electrons from the valence band or from distant atoms. The Sn vacancy (3−), the F vacancy (2−), interstitial F (2−) and F on Sn (4−) are left out, since each doesn't hold that charge here, and gives electrons to the conduction band or to distant atoms. Whether a defect holds a charge was tested only in PBEsol or r²SCAN, so a state that is left out might be held with the Fermi level between r²SCAN's band edge and HSE06's."]}, "run_times": {"this_property": ["Our DFT code, r²SCAN single point (22 atoms, 32 k-points): 10 s on 4 vCPUs (AMD EPYC).", "Our DFT code, r²SCAN single point (22 atoms, 120 k-points): 9 s on 16 vCPUs (AMD EPYC).", "Our DFT code, r²SCAN single point with band energies, 2 runs (22 atoms, 32 k-points): 7 s (bands at 31 k-points) and 12 s (bands at 90 k-points) on 16 vCPUs (AMD EPYC).", "Our DFT code, r²SCAN single point with band energies (22 atoms, 60 k-points, bands at 4 k-points): 14 s on 4 vCPUs (AMD EPYC 9R45).", "Our DFT code, HSE06 single point with band energies (22 atoms, 18 k-points, bands at 4 k-points): 97 s on 16 vCPUs (Intel Xeon).", "Our DFT code, r²SCAN DFPT Γ-point phonons, permittivity and Born charges with their ground state (22 atoms, 32 k-points, further k-points of its own for the field's response): 2.0 min on 4 vCPUs (Intel Xeon 6975P-C).", "pydefect, finite-size charge corrections, 185 runs: 2 to 5 s each on 4 vCPUs, summing to 7.8 min.", "Our DFT code, r²SCAN DFPT permittivity and Born charges with their ground state (22 atoms, 32 k-points, further k-points of its own for the field's response): 28 s on 16 vCPUs (AMD EPYC).", "Our DFT code, RPA@r²SCAN dielectric matrix at one q-point with its ground state (22 atoms, 4 k-points, 1,376 empty bands, 150 eV screening cutoff): 68 s on 16 vCPUs (Intel Xeon).", "Our DFT code, DD-RSH-CAM single point (22 atoms, 18 k-points): 62 s on 16 vCPUs (Intel Xeon).", "Our DFT code, DD-RSH-CAM's screened stand-in single point with band energies (22 atoms, 18 k-points, bands at 4 k-points): 2.2 min on 16 vCPUs (Intel Xeon).", "Its runs, timed or not, include those on the perfect crystal, and any on an element, but not those behind its hull of competing phases."]}}